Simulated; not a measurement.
{"material": "amorphous Si₈₆Zr₁₄ oxynitride with 66% N", "family": "silicate glasses and oxynitrides", "design": {"base": "Si", "second": "Zr", "second_percent": 14, "third": null, "third_percent": 0, "fourth": null, "fourth_percent": 0, "nitrogen": 66}, "nominal_atomic_percent": {"N": 39.64, "O": 20.42, "Si": 34.35, "Zr": 5.59}, "method": "One cell of this glass, which learned potentials quenched from the melt and DFT then relaxed. One cell's values scatter about the glass's. Springs kept the hot anions from pairing. So fast a quench leaves more disorder than a real glass has, and the composition may really crystallise or unmix. VASP then calculated the cells in r²SCAN+rVV10 at one k-point, without spin. A cell counts as relaxed if no force is over 0.15 eV/Å. A learned potential proposes how the ions follow a strain or a field, and directions in which it slides are pinned. That can leave one cell's modulus a fifth too high. The moduli are Voigt's averages, an upper bound. Neighbours are counted within 1.32 times the cation's usual distance to its three nearest anions, and their means are over the cations. The mean bond length averages each kind of bond's median. The formation energy is from the elements' crystals and molecules, whose runs had their own cutoff and k-meshes, with no correction. The electrons' responses are plain r²SCAN's. The spectrum is of independent electrons on a finer mesh, with the empty bands raised by HSE06's shift. Tauc's line is fitted where α is 30,000 to 200,000 per cm, and no gap is given where it ends well below the cells' lowest transitions. The index is at 633 nm, from ε∞ in a finite field, with that spectrum's dispersion.", "check_against_measurements": {"summary": "Against measurements on dense films and bulk glasses of oxides and oxynitrides, this method's mean error, and its root-mean-square error in a change, were: density 1% low and 5% (45 cases); Young's modulus 18% low and 21% (29 cases); index 1% high and 3% (34 cases); dielectric constant κ 3% low and 37% (76 cases); Tauc gap 13% low and 23% (31 cases, and 1 with no value). Over amorphous materials of all sorts, they were 1% high and 2% for 50 bond lengths, and 1% high and 13% for 53 coordination numbers. No formation energy or thermal conductivity was compared.", "properties": {"density": {"bar": "met", "least_change_taken_as_resolved": "12%"}, "Young's modulus": {"bar": "missed, with an error in a change of 21% (23% among films), against a bar of 11% and 64% for predicting no change", "least_change_taken_as_resolved": "26%"}, "refractive index": {"bar": "missed, with an error in a change of 4.1% among films, against a bar of 3.5% and 19% for predicting no change", "least_change_taken_as_resolved": "7%"}, "dielectric constant κ": {"bar": "missed, with an error in a change of 37% (45% among films), against a bar of 15% and 90% for predicting no change", "least_change_taken_as_resolved": "57%"}, "Tauc gap": {"bar": "missed, with an error in a change of 23%, against a bar of 9% and 39% for predicting no change", "least_change_taken_as_resolved": "26%"}, "mean bond length": {"bar": "missed, with an error in a change of 2.7% among films, against a bar of 2% and 22% for predicting no change", "least_change_taken_as_resolved": "4%"}, "mean coordination number": {"bar": "missed, with an error in a change of 13% (15% among films), against a bar of 10% and 69% for predicting no change", "least_change_taken_as_resolved": "17%"}}}, "atoms_in_the_cell": {"N": 40, "O": 20, "Si": 35, "Zr": 5}, "density_g_per_cm3": 3.17, "youngs_modulus_gpa": 173.289, "mean_coordination": 4.225, "mean_bond_length_angstrom": 1.795, "formation_energy_ev_per_atom": -1.707, "static_dielectric_constant": 7.867, "refractive_index": 1.947, "tauc_gap_ev": 3.956, "bulk_modulus_gpa": 119.77, "shear_modulus_gpa": 68.828, "electronic_dielectric_constant": 3.676, "hse06_gap_between_levels_at_gamma_ev": 3.971, "failures": [], "structure_from_the_learned_potential": {"cubic_cell_side_angstrom": 10.676, "positions_angstrom": {"N": [[7.608, 5.864, 10.606], [8.912, 4.16, 8.766], [9.291, 3.834, 0.804], [3.315, 8.931, 0.67], [8.733, 3.062, 3.421], [3.07, 9.538, 3.48], [6.614, 2.113, 5.86], [2.886, 1.821, 3.252], [1.508, 0.065, 1.76], [6.002, 5.373, 2.25], [4.867, 5.329, 10.25], [9.427, 5.668, 2.471], [9.597, 0.932, 1.837], [6.428, 6.122, 7.719], [3.361, 7.199, 9.074], [9.359, 1.528, 9.73], [1.994, 5.604, 0.484], [7.698, 0.432, 3.877], [7.387, 0.51, 8.108], [5.115, 4.71, 4.434], [4.977, 0.041, 4.5], [4.353, 0.794, 1.088], [9.962, 10.207, 7.438], [0.68, 3.596, 9.836], [1.809, 2.188, 7.613], [2.815, 4.843, 8.57], [0.393, 4.623, 7.184], [5.528, 9.793, 9.725], [5.508, 7.767, 3.616], [9.667, 2.112, 7.03], [8.658, 8.693, 5.375], [4.159, 3.314, 6.682], [1.001, 7.83, 2.065], [7.292, 1.385, 1.196], [0.86, 3.701, 2.36], [4.647, 0.897, 7.66], [7.69, 8.477, 8.167], [4.978, 8.734, 7.165], [5.863, 2.365, 3.23], [8.139, 8.453, 2.715]], "O": [[6.034, 7.558, 0.878], [10.171, 9.658, 3.521], [6.279, 2.948, 8.454], [0.044, 6.398, 5.008], [3.442, 4.27, 2.526], [2.379, 4.103, 4.832], [1.145, 8.124, 10.083], [8.213, 9.938, 10.43], [5.631, 9.612, 2.064], [2.475, 2.595, 0.648], [7.342, 5.962, 4.536], [10.088, 6.453, 0.001], [3.854, 5.906, 6.427], [2.716, 0.816, 5.752], [5.219, 3.281, 1.083], [8.594, 4.536, 6.2], [0.394, 1.125, 4.271], [2.954, 9.818, 8.761], [9.745, 7.188, 7.369], [1.587, 7.048, 7.008]], "Si": [[2.289, 3.468, 3.33], [7.169, 9.843, 9.175], [6.245, 1.191, 4.492], [2.663, 8.579, 9.771], [0.156, 0.35, 2.826], [6.233, 1.64, 7.463], [4.521, 9.958, 8.223], [8.49, 9.596, 3.987], [5.707, 1.832, 1.524], [9.688, 3.214, 9.96], [2.772, 1.302, 1.581], [9.819, 3.959, 2.457], [1.467, 3.746, 8.302], [1.469, 3.899, 0.677], [8.234, 1.584, 2.685], [9.07, 8.774, 6.98], [3.836, 4.476, 5.535], [5.067, 3.964, 2.639], [8.983, 5.53, 0.827], [9.545, 3.783, 7.233], [5.922, 6.121, 3.815], [9.079, 0.905, 8.113], [4.751, 9.265, 3.623], [4.743, 9.891, 0.594], [0.245, 6.239, 6.578], [2.151, 9.134, 2.007], [6.583, 8.215, 2.25], [6.222, 7.77, 7.512], [3.309, 0.485, 4.241], [3.373, 1.86, 7.009], [8.666, 0.719, 0.39], [3.265, 5.743, 10.037], [2.877, 6.38, 7.66], [0.874, 6.981, 0.57], [6.059, 5.914, 0.624]], "Zr": [[0.526, 0.965, 6.305], [7.36, 3.913, 4.789], [8.269, 6.111, 8.683], [9.959, 7.373, 3.463], [5.158, 4.513, 8.274]]}}, "structure_relaxed_by_dft": {"cubic_cell_side_angstrom": 10.671, "positions_angstrom": {"N": [[7.601, 5.859, 10.598], [8.912, 4.16, 8.768], [9.292, 3.836, 0.812], [3.303, 8.931, 0.666], [8.724, 3.061, 3.429], [3.056, 9.532, 3.478], [6.619, 2.113, 5.868], [2.889, 1.82, 3.248], [1.505, 0.073, 1.756], [5.998, 5.375, 2.251], [4.867, 5.327, 10.245], [9.423, 5.672, 2.472], [9.585, 0.928, 1.839], [6.443, 6.112, 7.703], [3.354, 7.198, 9.078], [9.357, 1.526, 9.73], [1.978, 5.611, 0.476], [7.689, 0.427, 3.876], [7.382, 0.508, 8.113], [5.103, 4.704, 4.427], [4.966, 0.043, 4.502], [4.348, 0.791, 1.083], [9.956, 10.204, 7.442], [0.682, 3.597, 9.833], [1.81, 2.193, 7.608], [2.822, 4.841, 8.566], [0.397, 4.623, 7.183], [5.521, 9.777, 9.715], [5.504, 7.765, 3.619], [9.67, 2.108, 7.029], [8.666, 8.669, 5.373], [4.166, 3.308, 6.676], [0.99, 7.835, 2.053], [7.287, 1.379, 1.193], [0.858, 3.702, 2.36], [4.641, 0.896, 7.656], [7.688, 8.47, 8.156], [4.994, 8.738, 7.142], [5.866, 2.36, 3.229], [8.132, 8.452, 2.71]], "O": [[6.022, 7.554, 0.88], [10.173, 9.652, 3.526], [6.268, 2.943, 8.463], [0.056, 6.398, 5.002], [3.437, 4.272, 2.514], [2.378, 4.105, 4.83], [1.13, 8.137, 10.064], [8.218, 9.925, 10.425], [5.62, 9.606, 2.062], [2.478, 2.603, 0.647], [7.333, 5.955, 4.553], [10.068, 6.461, 10.666], [3.869, 5.902, 6.429], [2.706, 0.816, 5.752], [5.224, 3.279, 1.081], [8.593, 4.536, 6.202], [0.401, 1.14, 4.262], [2.947, 9.808, 8.738], [9.756, 7.185, 7.368], [1.604, 7.046, 6.995]], "Si": [[2.288, 3.467, 3.326], [7.165, 9.831, 9.174], [6.244, 1.187, 4.5], [2.654, 8.579, 9.762], [0.155, 0.354, 2.824], [6.226, 1.632, 7.467], [4.517, 9.948, 8.206], [8.482, 9.584, 3.989], [5.702, 1.825, 1.519], [9.686, 3.211, 9.962], [2.769, 1.304, 1.573], [9.81, 3.959, 2.465], [1.473, 3.745, 8.301], [1.464, 3.904, 0.678], [8.222, 1.584, 2.687], [9.073, 8.771, 6.982], [3.833, 4.472, 5.536], [5.063, 3.962, 2.638], [8.975, 5.529, 0.833], [9.545, 3.779, 7.236], [5.914, 6.117, 3.821], [9.075, 0.904, 8.115], [4.734, 9.256, 3.638], [4.735, 9.883, 0.586], [0.258, 6.234, 6.578], [2.141, 9.134, 2.0], [6.577, 8.215, 2.247], [6.229, 7.759, 7.487], [3.298, 0.486, 4.24], [3.368, 1.858, 7.008], [8.663, 0.716, 0.391], [3.264, 5.74, 10.04], [2.891, 6.383, 7.661], [0.865, 6.989, 0.558], [6.055, 5.909, 0.623]], "Zr": [[0.523, 0.949, 6.307], [7.359, 3.908, 4.801], [8.289, 6.114, 8.691], [9.969, 7.375, 3.459], [5.166, 4.509, 8.263]]}}, "run_times": ["melt and quench on the learned potential PET-MAD-S 1.6 (with VASP's single points, to correct its pressure), 6 runs (98 to 100 atoms): 4,795 to 6,872 s each on 4 vCPUs (AMD EPYC).", "r²SCAN+rVV10 relaxation in VASP, 6 runs (98 to 100 atoms): 210 to 753 s each on 16 vCPUs (AMD EPYC, Intel Xeon).", "r²SCAN response to a field in VASP, 4 runs (98 to 100 atoms): 608 to 1,506 s each on 16 vCPUs (AMD EPYC, Intel Xeon).", "r²SCAN+rVV10 force constants in VASP, 4 runs (98 to 100 atoms): 392 to 636 s each on 16 vCPUs (AMD EPYC, Intel Xeon).", "r²SCAN+rVV10 elastic constants in VASP, 6 runs (98 to 100 atoms): 436 to 1,231 s each on 16 vCPUs (AMD EPYC, Intel Xeon).", "HSE06 levels in VASP, 4 runs (98 to 100 atoms): 84 to 154 s each on 16 vCPUs (AMD EPYC, Intel Xeon).", "r²SCAN optical spectrum in VASP, 4 runs (98 to 100 atoms): 380 to 672 s each on 16 vCPUs (AMD EPYC, Intel Xeon)."]}